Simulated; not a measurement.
{"formula": "Ni4AuSe8", "space_group": "F-43m", "property": "orbital make-up of the electronic states", "method": {"name": "r²SCAN, with Löwdin's projections of the states", "program": "our DFT code", "known_error": "In our tests on 61 crystals, our DFT code and VASP agreed within 0.05 eV on a centre and 1 point on a share nine times in ten, but another choice of orbitals often changes a share by 10 to 60% of itself, and typically moves a centre by 0.1 eV, or by 0.3 for an early metal's d and 0.7 for a metal's p."}, "notes": ["Our DFT code projects the states on free atoms' orbitals, made orthogonal by Löwdin's method, and our own script averages over energy, so counts and shares are approximate.", "A shell's centre is the mean energy of the middle 80% of its filled states, over all its element's atoms, and its marks are the means around their 10% and 90% points. Its count includes its share of the bonds, so a formally empty shell has one too.", "Energies are from the Fermi level, and states are counted down to −12 eV, or −17 for Se 4p. A shell may have gaps between its marks, so its centre is a mean and needn't be a level. Weight in a distant band can pull a mark far out, and the centre too.", "Densities of states are of both spins, and are converged to about 5%, except beside narrow peaks and in dips. Those at the Fermi level are averaged over about 0.1 eV, so beside a steep edge they take in its tail.", "The rest of the states lies in shells that aren't named, such as most elements' outer s, or in no orbital, as between the atoms. Most metals' empty p shells aren't projected on, so their neighbours' counts and shares take in part of that weight.", "These states are calculated without spin–orbit coupling, which would split Au 5d and Se 4p."], "structure": {"cell": {"a": 10.15}, "sites": [["Ni", "16e", 0.3785, 0.3785, 0.3785], ["Au", "4a", 0, 0, 0], ["Se", "16e", 0.1417, 0.1417, 0.1417], ["Se", "16e", 0.6129, 0.6129, 0.6129]], "relaxed_in": "r²SCAN", "starting_structure": "a calculated one from the Alexandria database"}, "values": {"filled_shells": {"Ni 3d": {"electrons_per_atom": 8.6, "centre_eV": -2.88, "lower_mark_eV": -4.6, "upper_mark_eV": -1.7}, "Au 5d": {"electrons_per_atom": 9.5, "centre_eV": -4.65, "lower_mark_eV": -6.3, "upper_mark_eV": -2.4}, "Se 4p": {"electrons_per_atom": 4.4, "centre_eV": -3.85, "lower_mark_eV": -6.4, "upper_mark_eV": -1.1}}, "states_at_the_fermi_level_per_eV_per_atom": 0.63, "mean_states_per_eV_per_atom_in_ranges_from_the_fermi_level": {"−1.5 to 0 eV": 0.39, "−0.3 to 0 eV": 0.41, "0 to 0.3 eV": 0.79, "0 to 1.5 eV": 0.77}, "shares_at_the_fermi_level_percent": {"Se 4p": 58, "Ni 3d": 33, "Au 5d": 3, "the rest": 6}, "states_at_the_fermi_level_per_eV_per_atom_of_its_element": {"Ni 3d": 0.68, "Au 5d": 0.21, "Se 4p": 0.59}}, "ground_state": {"method": "r²SCAN", "program": "our DFT code", "energy_above_hull_meV_per_atom": 45, "magnetic_order": "none"}, "notes_on_the_results": {"notes": ["Within 1.5 eV of the Fermi level the density of states, per eV and atom and averaged over about 0.1 eV, is highest (1.12) at +0.80 eV. It stays above half of that from +0.58 to +1.33 eV. Within 1.5 eV of the Fermi level it is lowest (0.010) at the upper end of that range."]}, "run_times": {"this_property": ["Our DFT code, r²SCAN single point with density of states (13 atoms, 6×6×6 k-mesh, 11×11×11 k-mesh for the density of states): 21 s on 16 vCPUs (AMD EPYC)."]}}